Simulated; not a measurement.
{"formula": "CuPd3O8", "space_group": "C2/m", "property": "magnetocrystalline anisotropy and orbital moments", "method": {"name": "r²SCAN with spin–orbit coupling, by second variation with a local stand-in for r²SCAN's exchange–correlation kernel in the spins' response", "program": "dft", "known_error": "Our tests hardly cover such a crystal, and so don't give its error."}, "notes": ["These values belong to the calculated collinear order, which may well not be the real one, and another order would have others.", "Orbital moments are means over a site's atoms, within atomic spheres, in second variation, and positive where parallel to the atom's spin.", "The finest k-mesh has 600 points, with 149 empty bands and a smearing of 0.05 eV.", "An element's sites are numbered as they come in the structure.", "The remaining notes are on the crystal's structure and ground state.", "r²SCAN binds monovalent Cu in oxides too weakly against divalent Cu and the metal, by about 0.1 eV for each Cu atom in our test against measurement. So it makes Cu₂O unstable against CuO and Cu, though the real one is stable.", "Without a U, the gap in r²SCAN+rVV10 of a compound with moments on an open d shell can be several times too narrow.", "r²SCAN+rVV10 can choose the wrong magnetic order, or give one to a crystal that really has none."], "caution": "Some of these results are doubtful; see the notes after them.", "structure": {"cell": {"a": 9.162, "b": 5.986, "c": 5.499, "beta": 118.03}, "sites": [["Cu", "2a", 0, 0, 0], ["Pd", "2b", 0, 0.5, 0], ["Pd", "4f", 0.25, 0.25, 0.5], ["O", "4i", 0.2534, 0, 0.2646], ["O", "4i", 0.2568, 0, 0.7455], ["O", "8j", 0.0091, 0.2369, 0.2352]], "relaxed_in": "r²SCAN+rVV10", "starting_structure": "a calculated one from the Alexandria database"}, "values": {"anisotropy_constant_MJ_per_m3": 0.059, "anisotropy_energy_meV_per_magnetic_atom": 0.049, "easy_axis": "[1 0 0.88]", "hard_axis": "[−0.04 0 1]", "direction_is_clear_of_the_known_error": false, "orbital_moments_μB": {"spins along [1 0 0.88]": {"Cu": 0.012, "Pd1": -0.003}, "spins along b": {"Cu": 0.03, "Pd1": 0.0}}}, "ground_state": {"method": "r²SCAN+rVV10", "program": "dft", "energy_above_hull_meV_per_atom": 122, "magnetic_order": "antiferromagnetic"}, "notes_on_the_results": {"notes": ["In the calculated order, spins are parallel out to 5.47 Å, and opposed in all of the Cu–Cu pairs at 5.50 Å and in none at 5.99 Å. The real crystal's pattern can be another.", "These values may be far off, even in sign, since it is an insulator whose Cu has 4 of one spin's d orbitals, and 3 of the other's, over 80% full.", "Spin–orbit coupling is added to the collinear state by second variation. In r²SCAN the spin moments within atomic spheres are Cu ±0.42, O1 ±0.26 μB. Without spin–orbit coupling, and on a rough k-mesh, the gap is about 0.2 eV.", "The easiest direction comes out as [1 0 0.88]. Spins along b cost 0.049 meV per magnetic atom more, and along [−0.04 0 1], the hardest, 0.098. The barrier between the first two is K = 0.059 MJ/m³. K is less than semilocal functionals usually miss by in an insulator, so which direction is easier isn't settled.", "In meV per magnetic atom, the energy along b less that along [1 0 0.88] is made of +0.046 from spin–orbit coupling in second variation and +0.003 from the dipolar fields of every atom's moment, an anion's too (without a sample's shape). Half the change in each element's spin–orbit energy is Cu +0.063, Pd −0.018, O +0.001. That splits what two elements cause together equally between them, and would add up to the first part if second order were exact.", "The DFT code's own check of how the spins respond is poor here, so second variation may be far off a self-consistent result.", "The anisotropy is for 0 K, and includes the dipolar energy. We haven't tested the orbital moments against measurements. The anisotropy belongs to the distorted crystal, and can be quite different in space group R-3m, with which the relaxation began.", "The remaining notes are on the crystal's structure and ground state.", "The crystal's relaxation began in space group R-3m with 12 atoms in the primitive cell, and didn't keep that symmetry.", "Against the structure on which the magnetic orders were first compared, the lowest one's relaxation shifts atoms by up to 0.12 Å."]}, "run_times": {"this_property": ["r²SCAN single point with force-theorem magnetic anisotropy, 2 runs (24 atoms, 75 k-points, spin-polarised): 43 s and 2.8 min (600-point k-mesh for the non-self-consistent bands) on 16 vCPUs (AMD EPYC).", "pymatgen, Ewald sums of magnetic dipoles: 1 s on 4 vCPUs (Intel Xeon).", "Together these used 56 vCPU-minutes."]}}